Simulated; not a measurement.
{"formula": "Zn(HSO4)2", "space_group": "P2_1/c", "property": "orbital make-up of the electronic states", "method": {"name": "r²SCAN, with Löwdin's projections of the states", "program": "our DFT code", "known_error": "In our tests on 61 crystals, our DFT code and VASP agreed within 0.05 eV on a centre and 1 point on a share nine times in ten, but another choice of orbitals often changes a share by 10 to 60% of itself, and typically moves a centre by 0.1 eV, or by 0.3 for an early metal's d and 0.7 for a metal's p."}, "notes": ["Our DFT code projects the states on free atoms' orbitals, made orthogonal by Löwdin's method, and our own script averages over energy, so counts and shares are approximate.", "A shell's centre is the mean energy of the middle 80% of its filled states, over all its element's atoms, and its marks are the means around their 10% and 90% points. Its count includes its share of the bonds, so a formally empty shell has one too.", "In our tests against measurement (in arXiv:1505.05245 and arXiv:2007.11150), r²SCAN put the d states of Zn and Cd 1.6 to 3.2 eV too high.", "Energies are from the valence-band top, and states are counted down to −12 eV, or −17 for Zn 3d. A shell may have gaps between its marks, so its centre is a mean and needn't be a level. Weight in a distant band can pull a mark far out, and the centre too.", "The shares of the highest filled and the lowest empty state are means over any states that are degenerate with them. Those within 0.3 eV can differ, since a flatter band nearby can outweigh that state.", "The remaining notes are on the crystal's structure and ground state.", "The gap in r²SCAN is typically 20 to 30% too narrow, by our tests."], "caution": "Some of these results are doubtful; see the notes after them.", "values": {"filled_shells": {"Zn 3d": {"electrons_per_atom": 10.0, "centre_eV": -3.69, "lower_mark_eV": -5.2, "upper_mark_eV": -1.9}, "H 1s": {"electrons_per_atom": 0.4, "centre_eV": -8.42, "lower_mark_eV": -10.5, "upper_mark_eV": -4.0}, "S 3p": {"electrons_per_atom": 1.3, "centre_eV": -6.43, "lower_mark_eV": -8.5, "upper_mark_eV": -3.0}, "O 2p": {"electrons_per_atom": 4.9, "centre_eV": -3.18, "lower_mark_eV": -7.7, "upper_mark_eV": -0.5}}, "shares_within_0.3_eV_of_the_valence_band_top_percent": {"O 2p": 91, "Zn 3d": 7, "the rest": 1}, "shares_within_0.3_eV_of_the_conduction_band_bottom_percent": {"H 1s": 9, "O 2p": 8, "S 3p": 2, "the rest": 82}, "shares_of_the_highest_filled_state_percent": {"O 2p": 94, "Zn 3d": 6, "the rest": 1}, "shares_of_the_lowest_empty_state_percent": {"H 1s": 9, "O 2p": 6, "S 3p": 1, "the rest": 83}}, "structure": {"cell": {"a": 4.888, "b": 8.324, "c": 8.061, "beta": 117.83}, "sites": [["Zn", "2a", 0, 0, 0], ["H", "4e", 0.4257, 0.018, 0.6481], ["S", "4e", 0.3296, 0.6785, 0.2778], ["O", "4e", 0.0664, 0.6278, 0.3027], ["O", "4e", 0.3029, 0.6522, 0.7208], ["O", "4e", 0.3175, 0.5869, 0.1063], ["O", "4e", 0.3737, 0.1469, 0.0585]], "relaxed_in": "r²SCAN", "starting_structure": "a calculated one from the Materials Project"}, "ground_state": {"method": "r²SCAN", "program": "our DFT code", "energy_above_hull_meV_per_atom": 0, "magnetic_order": "none"}, "notes_on_the_results": {"notes": ["What a shell has below the lowest energy that is counted, as in the 2s bands of N, O and F, is left out, so its count can be short. That limit may run through a band here, so the marks and centres of H 1s may depend on it.", "The rest of the states lies in shells that aren't named, such as most elements' outer s, or in no orbital, as between the atoms. At the conduction-band bottom it is so large that the named shells are a poor description. Most metals' empty p shells aren't projected on, so their neighbours' counts and shares take in part of that weight."]}, "run_times": {"this_property": ["Our DFT code, r²SCAN single point with density of states (26 atoms, 60 k-points, 672-point k-mesh for the density of states): 40 s on 16 vCPUs (AMD EPYC)."]}}